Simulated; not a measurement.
{"formula": "Y2Ni2Al", "space_group": "Immm", "property": "electric field gradients and quadrupole couplings", "method": {"name": "r²SCAN", "program": "our DFT code", "known_error": "In our tests on 74 crystals, 83 quadrupole couplings of various elements lay typically 10% from the measured ones, and within 25% four times in five, though small ones can be far off."}, "notes": ["The gradients are for atoms at rest. Vzz is the tensor's principal value of largest size. A coupling is the size of eQVzz/h, for the isotope's tabulated quadrupole moment Q (Stone, IAEA, INDC(NDS)-0833, 2021).", "The gradient at Ni is less sure than the known error says. In our repeats of gradients over 0.3 × 10²¹ V/m² that passed our other checks, our DFT code's and VASP's sizes differed by over a quarter at 17 of 48 sites of Ni and 12 of 44 of Ir, against 4% of all others."], "caution": "Some of these results are doubtful; see the notes after them.", "values": {"sites": {"Y": {"Vzz_1e21_V_per_m2": 4.58, "asymmetry": 0.5}, "Ni": {"Vzz_1e21_V_per_m2": 4.8, "asymmetry": 0.04, "isotope": "61Ni", "quadrupole_coupling_size_MHz": 18.8, "highest_NQR_line_MHz": 9.39}, "Al": {"Vzz_1e21_V_per_m2": 1.83, "asymmetry": 0.62, "Vzz_axis": "along c", "isotope": "27Al", "quadrupole_coupling_size_MHz": 6.47, "highest_NQR_line_MHz": 1.82}}}, "structure": {"cell": {"a": 4.163, "b": 5.379, "c": 8.345}, "sites": [["Y", "4i", 0, 0, 0.298], ["Ni", "4g", 0, 0.2661, 0], ["Al", "2b", 0, 0.5, 0.5]], "relaxed_in": "r²SCAN", "starting_structure": "a calculated one from the Materials Project"}, "ground_state": {"method": "r²SCAN", "program": "our DFT code", "energy_above_hull_meV_per_atom": 0, "magnetic_order": "none"}, "notes_on_the_results": {"notes": ["By Löwdin's projections, Al's p orbital along the axis of Vzz holds 0.90 electrons, and the two across it 0.91 each on average. These counts move charge from anions to cations, so they compare only between sites with like neighbours, and to about 0.03 electron. In our tests an imbalance of under 0.2 electron followed the gradient poorly.", "At Y and Ni, a coarser mesh of k-points may change the gradient by up to a quarter, or by 0.04 × 10²¹ V/m² where it is small.", "The remaining notes are on the crystal's structure and ground state.", "Learned potentials relaxed some other structures of this formula and put them higher, and DFT didn't calculate them, so one may still be lower."]}, "run_times": {"this_property": ["Our DFT code, r²SCAN single point with electric field gradients (5 atoms, 4,320 k-points): 13 s on 16 vCPUs (AMD EPYC).", "Our DFT code, r²SCAN single point with electric field gradients (5 atoms, 1,920 k-points): 22 s on 4 vCPUs (AMD EPYC).", "Our DFT code, r²SCAN single point (5 atoms, 1,152 k-points): 28 s on 16 vCPUs (AMD EPYC).", "Together these used 12 vCPU-minutes."]}}